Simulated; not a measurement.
{"formula": "Cs2Fe(SO4)2·6H2O", "space_group": "P2_1/c", "property": "surface energy and band edges", "of": {"face": "(0 0 1)", "termination": "half a plane of H, with OH at 0.39 Å, half a plane of H at 0.60 Å, O at 0.94 Å, OH at 1.07 Å, CsO at 1.30 Å, SH at 1.59 Å, O at 1.76 Å, OH at 2.25 Å, FeO2 at 2.50 Å, OH at 2.74 Å, O at 3.23 Å, SH at 3.41 Å, CsO at 3.70 Å, OH at 3.92 Å, O at 4.06 Å, 2 H at 4.43 Å, OH at 4.61 Å, OH at 4.86 Å, 2 H at 5.03 Å and O at 5.41 Å beneath it as cut"}, "method": {"name": "r²SCAN+U (U = 2.5 eV on Fe) on a slab", "program": "dft"}, "notes": ["The cut isn't flat, but goes round some atoms.", "The slab is bare and stoichiometric. A learned potential (PET-OMat) chose its cut and starting positions, from which r²SCAN+U relaxed it.", "The remaining notes are on the crystal's structure and ground state.", "In our tests on oxides, the gap in r²SCAN with a U missed measured ones by 0.5 eV on average, and was about as often too wide as too narrow.", "r²SCAN+U can choose the wrong magnetic order, or give one to a crystal that really has none."], "caution": "Some of these results are doubtful; see the notes after them.", "values": {"surface_energy_J_per_m2": null, "ionisation_energy_eV": null, "electron_affinity_eV": null}, "structure": {"cell": {"a": 6.387, "b": 12.847, "c": 9.329, "beta": 106.61}, "sites": [["Cs", "4e", 0.3546, 0.1443, 0.63], ["Fe", "2a", 0, 0, 0], ["H", "4e", 0.019, 0.6843, 0.6558], ["H", "4e", 0.0779, 0.5979, 0.7795], ["H", "4e", 0.0956, 0.1306, 0.2401], ["H", "4e", 0.3238, 0.1024, 0.2122], ["H", "4e", 0.3113, 0.6418, 0.524], ["H", "4e", 0.3325, 0.5647, 0.4006], ["S", "4e", 0.2581, 0.6453, 0.1041], ["O", "4e", 0.0029, 0.1103, 0.8256], ["O", "4e", 0.0566, 0.6818, 0.1385], ["O", "4e", 0.1685, 0.1164, 0.1632], ["O", "4e", 0.2018, 0.579, 0.9692], ["O", "4e", 0.2944, 0.5678, 0.4953], ["O", "4e", 0.3882, 0.7362, 0.0823], ["O", "4e", 0.3931, 0.5831, 0.2325]], "relaxed_in": "r²SCAN+U (U = 2.5 eV on Fe)", "starting_structure": "a measured one from the Crystallography Open Database", "slab": {"atoms": 124, "thickness_A": 17.9, "surface_cell": {"a": 6.39, "b": 12.85, "gamma": 90.0}}}, "ground_state": {"method": "r²SCAN+U", "program": "dft", "energy_above_hull_meV_per_atom": 0, "magnetic_order": "ferromagnetic", "kind_of_order_is_decided_in_this_method": false}, "notes_on_the_results": {"notes": ["More than 3.5 Å below the face, neighbouring atoms move 0.8 Å against each other as the slab relaxes, so it may no longer be a piece of this crystal. So its figures are unreliable, and none is given as a value.", "The cut breaks 4.9 Cs–O (3.12 to 3.30 Å) bonds per nm², besides 2.4 Cs–O (3.71 Å) contacts and 9.8 H···O (1.74 to 1.81 Å) hydrogen bonds, for the two new faces together.", "In the slab, the orbitals that have a U started from the crystal's own filling. The free atoms were slightly shaken. Some or all of the outer Fe ions ended in another filling than the crystal's. The outer ions' other fillings weren't searched, and one may lie lower.", "The remaining notes are on the crystal's structure and ground state.", "The magnetic order is undecided, since the lowest states are too close to rank with confidence."], "on_the_method": {"known_error": "None applies, since it gives no value."}}, "run_times": {"this_property": ["The learned potential PET-OMat, first guess at the structure, which DFT may not use (62 atoms): 20 s on 4 vCPUs (AMD EPYC).", "The learned potential PET-OMat, screening and relaxations of candidate slabs, 5 runs: from 9 s (at most 96 atoms) to 32 min (at most 200 atoms, 13 faces) on 16 vCPUs, summing to 45 min.", "r²SCAN+U relaxation in a fixed cell, 8 runs (spin-polarised): from 1.9 min (62 atoms, 6 k-points, cell with vacuum, 9 steps) to 41 min (124 atoms, 6 k-points, cell with vacuum, 28 steps) on 16 vCPUs, summing to 90 min.", "r²SCAN+U relaxation in a fixed cell, 2 runs (310 atoms, 4 k-points, spin-polarised, cell with vacuum): 14 min (6 steps) and 15 min (10 steps) on 32 vCPUs.", "r²SCAN+U single point, 13 runs (spin-polarised): from 23 s (62 atoms, 4 k-points, cell with vacuum) to 9.0 min (310 atoms, 4 k-points, cell with vacuum) on 16 vCPUs, summing to 34 min.", "r²SCAN+U single point with band energies, 5 runs (spin-polarised): from 16 s (62 atoms, 8 k-points, bands at 1 k-point) to 20 min (310 atoms, 4 k-points, bands at 14 k-points, cell with vacuum) on 16 vCPUs (AMD EPYC), summing to 45 min.", "HSE06 single point with band energies (62 atoms, 8 k-points, bands at 1 k-point, spin-polarised): 72 s on 32 vCPUs (AMD EPYC).", "HSE06 single point, 2 runs (186 atoms, 1 k-point, spin-polarised, cell with vacuum): 33 to 63 min each on 32 vCPUs.", "HSE06 single point (62 atoms, 4 k-points, spin-polarised, cell with vacuum): 39 min on 16 vCPUs (AMD EPYC).", "HSE06 single point, with its SCF unconverged (186 atoms, 1 k-point, spin-polarised, cell with vacuum): 8.0 min on 32 vCPUs (Intel Xeon).", "Together these used 140 vCPU-hours.", "These runs were for 4 cuts of its faces together."]}}